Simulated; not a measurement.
{"series": "one dangling bond's passivants (at H163, a dangling bond on N, backed by two Ga and one Al) in a stack of Si₃N₄ on the polar faces of Al₀.₂₅Ga₀.₇₅N, by the passivant", "what_changes": "the passivant", "about": "These values are gathered from the members' own records, and the series may have further members that aren't given here. A pair of members is compared in the methods that have both. The methods disagree on it if two put it in opposite orders, each by more than any stated margin, and it's otherwise too close to tell if one is within that margin. Signs are counted likewise. A percentage is null where the mean size is within the margin. Agreement between methods doesn't show that they're right.", "quantities": [{"quantity": "the binding energy against the free atoms or radicals, in eV, with the Fermi level at mid-gap in Al₀.₂₅Ga₀.₇₅N", "methods_and_checks": ["Plane-wave PAW DFT, with waves that fade out about a cutoff of 510 eV and end at 561, the one k-point (¼, ¼, ¼) and 0.01 eV of Gaussian smearing. The meta-GGA r²SCAN and the screened hybrid HSE06 each relaxed all the atoms, at a fixed lattice. The learned potential PET-MAD proposed the forms. Each defect is in its lowest held charge, and a group such as OH is whole unless a note says otherwise. A layer's band edges are calculated apart, in the same functional on a k-mesh, and lined up by the potential at its inner atoms. They are the bulk material's, and lack a thin layer's confinement, though a monolayer's are those of the lone sheet. A crystal's have r²SCAN's shift from spin–orbit coupling, which nothing else has, and a glass's lie in the tails of its bands. Against 10 measured activation energies of H₂'s reaction with dangling bonds and of the H's loss, with zero-point terms, HSE06 was 0.35 eV off on average (16% of their size). That missed our marks, but beat predicting no change between like cases. The others' mean misses were: HISS 0.36 eV (17%), r²SCAN 0.39 eV (18%). At the Si and Ge of a channel, its barriers counted from H₂ in the gas were on average 0.33 eV too low (21%), and its energies to free an H atom 0.48 eV too high (18%). Some of the measured barriers count from H₂ dissolved in the oxide, which could move that first error by 0.1 eV (6%) either way. Those are all in Si, SiGe, SiC or SiO₂, and no other material's, passivant's or step's energy was checked. r²SCAN's anharmonic X–H stretches were on average 2.6% from 12 measured ones, some of them on free surfaces. That failed our check, as it did no better between like cases than predicting no change. Against 10 measured levels of dangling bonds at Si and SiC under SiO₂, HSE06 was 0.58 eV off on average (28% of the gap). That failed our check, as it did no better between like cases than predicting no change. On Si its +1/0 levels were on average 0.31 eV too low (28%), and its 0/−1 levels 0.13 eV too high (12%). On SiC those of a C adatom over a second-layer C, which may not be the measured centre, were 2.01 eV too high (62%). On the hollow site, which was tried afterwards, its +1/0 level was 0.43 eV too low (13%), and its 0/−1 level 0.92 eV too high (28%). Against 46 measured levels of main-group defects in bulk crystals, placed in the middle of such stacks' channels, HSE06 gave a value for 43, and was 0.13 eV off on average (7% of the gap). That missed our marks, but beat predicting no change between like cases. Against 24 measured levels of transition metals placed likewise, HSE06 was 0.18 eV off on average (13% of the gap). That passed our check. Against 9 measured levels in insulators, which are less surely assigned, HSE06 gave a value for 7, and was 0.54 eV off on average (8% of the insulator's calculated gap), mostly too low. That missed our marks, but beat predicting no change between like cases. Against 36 measured valence offsets at insulators, HSE06 was 0.73 eV off on average (36% of their size), mostly too low. That missed our marks, but beat predicting no change between like cases. HSE06's isotropic hyperfine couplings were a median of 22% from 9 measured ones. That missed our marks, but beat predicting no change between like cases. For Si₃N₄ on the polar faces of Al₀.₂₅Ga₀.₇₅N, the HSE06 barrier for holes from Al₀.₂₅Ga₀.₇₅N into amorphous Si₃N₄, at its (0001) face, is 0.83 eV (19% of the latter layer's calculated gap) under one laboratory's measurement. For Si₃N₄ on the polar faces of Al₀.₂₅Ga₀.₇₅N, the HSE06 barrier for electrons from Al₀.₂₅Ga₀.₇₅N into amorphous Si₃N₄, at its (0001) face, is 0.70 eV (94%) over one laboratory's measurement. At the nitride's K centre (a dangling bond on Si with three N behind it), HSE06 had the neutral's spin on that Si, as measured, at 6 of 6 sites, and the measured negative U at 2 of 6 sites (with no value at 1). The mean of its two levels was 1.22 eV too low (27% of the gap). This is no independent check. "], "members": [{"member": "Cl", "note": "At mid-gap HSE06 has the charge −1 when bare, and 0 with the passivant. The stack was built round an H atom at this site, so a larger passivant may have less room than one that was there as the insulator grew. In HSE06's charge −1 the passivant has left the defect's own atoms, and bonds to Al23. In HSE06's charge −2 the passivant has left the defect's own atoms, and bonds to Al23. With the passivant: In HSE06's charge −1 and −2 every held start rebonded, so that the defect left the site at which it was made, or spread into the glass. A level to a charge that stayed includes that rearrangement, which needn't be undone when the carrier returns. With the passivant: In HSE06's charge +2, +1 and 0 one of the stack's own H atoms has left its bond (N6–H164), which makes another defect. Its energy and levels include that reaction. ", "HSE06": 1.26, "HISS": 1.43, "r²SCAN": 1.18}, {"member": "F", "note": "At mid-gap HSE06 has the charge −1 when bare, and 0 with the passivant. The stack was built round an H atom at this site, so a larger passivant may have less room than one that was there as the insulator grew. In HSE06's charge −1 the passivant has left the defect's own atoms, and bonds to Ga24 and Si196. In HSE06's charge −2 the passivant has left the defect's own atoms, and bonds to Ga24 and Si196. With the passivant: In HSE06's charge −1 and −2 every held start rebonded, so that the defect left the site at which it was made, or spread into the glass. A level to a charge that stayed includes that rearrangement, which needn't be undone when the carrier returns. With the passivant: In r²SCAN charge +3 lies 2.44 eV lower, by its relaxation alone, once the defect has moved to a site nearby, which isn't counted here. With the passivant: In HSE06's charge +4 and +2 the stack's own anions have bonded to each other (N237–N263, N263–N268 and N256–N268), which takes two holes. A level that makes such a bond may be the stack's own, and the search reaches it beside only some defects. ", "HSE06": 2.14, "HISS": 2.29, "r²SCAN": 2.37}, {"member": "H", "note": "At mid-gap HSE06 has the charge −1 when bare, and 0 with the passivant.", "HSE06": 4.54, "HISS": 4.59, "r²SCAN": 4.38}, {"member": "OH", "note": "At mid-gap HSE06 has the charge −1 when bare, and 0 with the passivant. The stack was built round an H atom at this site, so a larger passivant may have less room than one that was there as the insulator grew. In HSE06's charge +1 the group has come apart, as H294 has left it. With the passivant: In HSE06's charge +1 every held start rebonded, so that the defect left the site at which it was made, or spread into the glass. A level to a charge that stayed includes that rearrangement, which needn't be undone when the carrier returns.", "HSE06": 2.01, "HISS": 1.96, "r²SCAN": 1.9}], "agreement": {"margin": 0.05, "all methods": {"on_each_member's_sign": {"agree": 4, "disagree": 0}, "on_each_pair's_order": {"agree": 6, "disagree": 0}}, "HISS against HSE06": {"on_each_member's_sign": {"agree": 4, "disagree": 0}, "on_each_pair's_order": {"agree": 6, "disagree": 0}, "mean_difference": 0.08, "mean_absolute_difference_as_percent_of_the_mean_size": 4.2, "mean_absolute_difference_in_changes_between_members_as_percent_of_their_mean_size": 7.6}, "r²SCAN against HSE06": {"on_each_member's_sign": {"agree": 4, "disagree": 0}, "on_each_pair's_order": {"agree": 6, "disagree": 0}, "mean_difference": -0.03, "mean_absolute_difference_as_percent_of_the_mean_size": 5.8, "mean_absolute_difference_in_changes_between_members_as_percent_of_their_mean_size": 12.0}}}, {"quantity": "the energy that passivation takes up, in eV, with atoms exchanged with their elements and the Fermi level at mid-gap in Al₀.₂₅Ga₀.₇₅N", "methods_and_checks": ["Plane-wave PAW DFT, with waves that fade out about a cutoff of 510 eV and end at 561, the one k-point (¼, ¼, ¼) and 0.01 eV of Gaussian smearing. The meta-GGA r²SCAN and the screened hybrid HSE06 each relaxed all the atoms, at a fixed lattice. The learned potential PET-MAD proposed the forms. Each defect is in its lowest held charge, and a group such as OH is whole unless a note says otherwise. A layer's band edges are calculated apart, in the same functional on a k-mesh, and lined up by the potential at its inner atoms. They are the bulk material's, and lack a thin layer's confinement, though a monolayer's are those of the lone sheet. A crystal's have r²SCAN's shift from spin–orbit coupling, which nothing else has, and a glass's lie in the tails of its bands. Against 10 measured activation energies of H₂'s reaction with dangling bonds and of the H's loss, with zero-point terms, HSE06 was 0.35 eV off on average (16% of their size). That missed our marks, but beat predicting no change between like cases. The others' mean misses were: HISS 0.36 eV (17%), r²SCAN 0.39 eV (18%). At the Si and Ge of a channel, its barriers counted from H₂ in the gas were on average 0.33 eV too low (21%), and its energies to free an H atom 0.48 eV too high (18%). Some of the measured barriers count from H₂ dissolved in the oxide, which could move that first error by 0.1 eV (6%) either way. Those are all in Si, SiGe, SiC or SiO₂, and no other material's, passivant's or step's energy was checked. r²SCAN's anharmonic X–H stretches were on average 2.6% from 12 measured ones, some of them on free surfaces. That failed our check, as it did no better between like cases than predicting no change. Against 10 measured levels of dangling bonds at Si and SiC under SiO₂, HSE06 was 0.58 eV off on average (28% of the gap). That failed our check, as it did no better between like cases than predicting no change. On Si its +1/0 levels were on average 0.31 eV too low (28%), and its 0/−1 levels 0.13 eV too high (12%). On SiC those of a C adatom over a second-layer C, which may not be the measured centre, were 2.01 eV too high (62%). On the hollow site, which was tried afterwards, its +1/0 level was 0.43 eV too low (13%), and its 0/−1 level 0.92 eV too high (28%). Against 46 measured levels of main-group defects in bulk crystals, placed in the middle of such stacks' channels, HSE06 gave a value for 43, and was 0.13 eV off on average (7% of the gap). That missed our marks, but beat predicting no change between like cases. Against 24 measured levels of transition metals placed likewise, HSE06 was 0.18 eV off on average (13% of the gap). That passed our check. Against 9 measured levels in insulators, which are less surely assigned, HSE06 gave a value for 7, and was 0.54 eV off on average (8% of the insulator's calculated gap), mostly too low. That missed our marks, but beat predicting no change between like cases. Against 36 measured valence offsets at insulators, HSE06 was 0.73 eV off on average (36% of their size), mostly too low. That missed our marks, but beat predicting no change between like cases. HSE06's isotropic hyperfine couplings were a median of 22% from 9 measured ones. That missed our marks, but beat predicting no change between like cases. For Si₃N₄ on the polar faces of Al₀.₂₅Ga₀.₇₅N, the HSE06 barrier for holes from Al₀.₂₅Ga₀.₇₅N into amorphous Si₃N₄, at its (0001) face, is 0.83 eV (19% of the latter layer's calculated gap) under one laboratory's measurement. For Si₃N₄ on the polar faces of Al₀.₂₅Ga₀.₇₅N, the HSE06 barrier for electrons from Al₀.₂₅Ga₀.₇₅N into amorphous Si₃N₄, at its (0001) face, is 0.70 eV (94%) over one laboratory's measurement. At the nitride's K centre (a dangling bond on Si with three N behind it), HSE06 had the neutral's spin on that Si, as measured, at 6 of 6 sites, and the measured negative U at 2 of 6 sites (with no value at 1). The mean of its two levels was 1.22 eV too low (27% of the gap). This is no independent check. "], "members": [{"member": "Cl", "note": "At mid-gap HSE06 has the charge −1 when bare, and 0 with the passivant. The stack was built round an H atom at this site, so a larger passivant may have less room than one that was there as the insulator grew. In HSE06's charge −1 the passivant has left the defect's own atoms, and bonds to Al23. In HSE06's charge −2 the passivant has left the defect's own atoms, and bonds to Al23. With the passivant: In HSE06's charge −1 and −2 every held start rebonded, so that the defect left the site at which it was made, or spread into the glass. A level to a charge that stayed includes that rearrangement, which needn't be undone when the carrier returns. With the passivant: In HSE06's charge +2, +1 and 0 one of the stack's own H atoms has left its bond (N6–H164), which makes another defect. Its energy and levels include that reaction. ", "HSE06": 0.05, "HISS": -0.22, "r²SCAN": 0.12}, {"member": "F", "note": "At mid-gap HSE06 has the charge −1 when bare, and 0 with the passivant. The stack was built round an H atom at this site, so a larger passivant may have less room than one that was there as the insulator grew. In HSE06's charge −1 the passivant has left the defect's own atoms, and bonds to Ga24 and Si196. In HSE06's charge −2 the passivant has left the defect's own atoms, and bonds to Ga24 and Si196. With the passivant: In HSE06's charge −1 and −2 every held start rebonded, so that the defect left the site at which it was made, or spread into the glass. A level to a charge that stayed includes that rearrangement, which needn't be undone when the carrier returns. With the passivant: In r²SCAN charge +3 lies 2.44 eV lower, by its relaxation alone, once the defect has moved to a site nearby, which isn't counted here. With the passivant: In HSE06's charge +4 and +2 the stack's own anions have bonded to each other (N237–N263, N263–N268 and N256–N268), which takes two holes. A level that makes such a bond may be the stack's own, and the search reaches it beside only some defects. ", "HSE06": -1.37, "HISS": -1.64, "r²SCAN": -1.51}, {"member": "H", "note": "At mid-gap HSE06 has the charge −1 when bare, and 0 with the passivant.", "HSE06": -2.27, "HISS": -2.33, "r²SCAN": -2.04}, {"member": "O in place of the N", "note": "At mid-gap HSE06 has the charge −1 when bare, and 0 with the passivant.", "HSE06": -4.21, "HISS": -4.29, "r²SCAN": -4.03}, {"member": "OH", "note": "At mid-gap HSE06 has the charge −1 when bare, and 0 with the passivant. The stack was built round an H atom at this site, so a larger passivant may have less room than one that was there as the insulator grew. In HSE06's charge +1 the group has come apart, as H294 has left it. With the passivant: In HSE06's charge +1 every held start rebonded, so that the defect left the site at which it was made, or spread into the glass. A level to a charge that stayed includes that rearrangement, which needn't be undone when the carrier returns.", "HSE06": -1.62, "HISS": -1.73, "r²SCAN": -1.45}, {"member": "Se in place of the N", "note": "At mid-gap HSE06 has the charge −1 when bare, and 0 with the passivant.", "HSE06": -0.99, "HISS": -1.04, "r²SCAN": -0.65}], "agreement": {"margin": 0.05, "all methods": {"on_each_member's_sign": {"agree": 5, "disagree": 1}, "on_each_pair's_order": {"agree": 14, "disagree": 1}}, "HISS against HSE06": {"on_each_member's_sign": {"agree": 5, "disagree": 0, "too_close_to_tell": 1}, "on_each_pair's_order": {"agree": 15, "disagree": 0}, "mean_difference": -0.14, "mean_absolute_difference_as_percent_of_the_mean_size": 8.0, "mean_absolute_difference_in_changes_between_members_as_percent_of_their_mean_size": 6.9}, "r²SCAN against HSE06": {"on_each_member's_sign": {"agree": 5, "disagree": 0, "too_close_to_tell": 1}, "on_each_pair's_order": {"agree": 14, "disagree": 1}, "mean_difference": 0.142, "mean_absolute_difference_as_percent_of_the_mean_size": 10.8, "mean_absolute_difference_in_changes_between_members_as_percent_of_their_mean_size": 11.4}}}, {"quantity": "the level 0/−1 with the passivant, in eV over the valence edge of Al₀.₂₅Ga₀.₇₅N", "methods_and_checks": ["Plane-wave PAW DFT, with waves that fade out about a cutoff of 510 eV and end at 561, the one k-point (¼, ¼, ¼) and 0.01 eV of Gaussian smearing. The meta-GGA r²SCAN and the screened hybrid HSE06 each relaxed all the atoms, at a fixed lattice. The learned potential PET-MAD proposed the forms. Each defect is in its lowest held charge, and a group such as OH is whole unless a note says otherwise. A layer's band edges are calculated apart, in the same functional on a k-mesh, and lined up by the potential at its inner atoms. They are the bulk material's, and lack a thin layer's confinement, though a monolayer's are those of the lone sheet. A crystal's have r²SCAN's shift from spin–orbit coupling, which nothing else has, and a glass's lie in the tails of its bands. Against 10 measured activation energies of H₂'s reaction with dangling bonds and of the H's loss, with zero-point terms, HSE06 was 0.35 eV off on average (16% of their size). That missed our marks, but beat predicting no change between like cases. The others' mean misses were: HISS 0.36 eV (17%), r²SCAN 0.39 eV (18%). At the Si and Ge of a channel, its barriers counted from H₂ in the gas were on average 0.33 eV too low (21%), and its energies to free an H atom 0.48 eV too high (18%). Some of the measured barriers count from H₂ dissolved in the oxide, which could move that first error by 0.1 eV (6%) either way. Those are all in Si, SiGe, SiC or SiO₂, and no other material's, passivant's or step's energy was checked. r²SCAN's anharmonic X–H stretches were on average 2.6% from 12 measured ones, some of them on free surfaces. That failed our check, as it did no better between like cases than predicting no change. Against 10 measured levels of dangling bonds at Si and SiC under SiO₂, HSE06 was 0.58 eV off on average (28% of the gap). That failed our check, as it did no better between like cases than predicting no change. On Si its +1/0 levels were on average 0.31 eV too low (28%), and its 0/−1 levels 0.13 eV too high (12%). On SiC those of a C adatom over a second-layer C, which may not be the measured centre, were 2.01 eV too high (62%). On the hollow site, which was tried afterwards, its +1/0 level was 0.43 eV too low (13%), and its 0/−1 level 0.92 eV too high (28%). Against 46 measured levels of main-group defects in bulk crystals, placed in the middle of such stacks' channels, HSE06 gave a value for 43, and was 0.13 eV off on average (7% of the gap). That missed our marks, but beat predicting no change between like cases. Against 24 measured levels of transition metals placed likewise, HSE06 was 0.18 eV off on average (13% of the gap). That passed our check. Against 9 measured levels in insulators, which are less surely assigned, HSE06 gave a value for 7, and was 0.54 eV off on average (8% of the insulator's calculated gap), mostly too low. That missed our marks, but beat predicting no change between like cases. Against 36 measured valence offsets at insulators, HSE06 was 0.73 eV off on average (36% of their size), mostly too low. That missed our marks, but beat predicting no change between like cases. HSE06's isotropic hyperfine couplings were a median of 22% from 9 measured ones. That missed our marks, but beat predicting no change between like cases. For Si₃N₄ on the polar faces of Al₀.₂₅Ga₀.₇₅N, the HSE06 barrier for holes from Al₀.₂₅Ga₀.₇₅N into amorphous Si₃N₄, at its (0001) face, is 0.83 eV (19% of the latter layer's calculated gap) under one laboratory's measurement. For Si₃N₄ on the polar faces of Al₀.₂₅Ga₀.₇₅N, the HSE06 barrier for electrons from Al₀.₂₅Ga₀.₇₅N into amorphous Si₃N₄, at its (0001) face, is 0.70 eV (94%) over one laboratory's measurement. At the nitride's K centre (a dangling bond on Si with three N behind it), HSE06 had the neutral's spin on that Si, as measured, at 6 of 6 sites, and the measured negative U at 2 of 6 sites (with no value at 1). The mean of its two levels was 1.22 eV too low (27% of the gap). This is no independent check. "], "members": [{"member": "Cl", "note": "In HSE06 these two charges are never the lowest together. The stack was built round an H atom at this site, so a larger passivant may have less room than one that was there as the insulator grew. In HSE06's charge −1 the passivant has left the defect's own atoms, and bonds to Al23. In HSE06's charge −2 the passivant has left the defect's own atoms, and bonds to Al23. With the passivant: In HSE06's charge −1 and −2 every held start rebonded, so that the defect left the site at which it was made, or spread into the glass. A level to a charge that stayed includes that rearrangement, which needn't be undone when the carrier returns. With the passivant: In HSE06's charge +2, +1 and 0 one of the stack's own H atoms has left its bond (N6–H164), which makes another defect. Its energy and levels include that reaction. ", "HSE06": 2.87, "HISS": 3.46, "TASK": 2.08, "r²SCAN": 2.05}, {"member": "F", "note": "The stack was built round an H atom at this site, so a larger passivant may have less room than one that was there as the insulator grew. In HSE06's charge −1 the passivant has left the defect's own atoms, and bonds to Ga24 and Si196. In HSE06's charge −2 the passivant has left the defect's own atoms, and bonds to Ga24 and Si196. With the passivant: In HSE06's charge −1 and −2 every held start rebonded, so that the defect left the site at which it was made, or spread into the glass. A level to a charge that stayed includes that rearrangement, which needn't be undone when the carrier returns. With the passivant: In r²SCAN charge +3 lies 2.44 eV lower, by its relaxation alone, once the defect has moved to a site nearby, which isn't counted here. With the passivant: In HSE06's charge +4 and +2 the stack's own anions have bonded to each other (N237–N263, N263–N268 and N256–N268), which takes two holes. A level that makes such a bond may be the stack's own, and the search reaches it beside only some defects. ", "HSE06": 1.91, "HISS": 2.1, "TASK": 1.49, "r²SCAN": 1.21}], "agreement": {"margin": 0.05, "HISS against HSE06": {"on_each_member's_sign": {"agree": 2, "disagree": 0}, "on_each_pair's_order": {"agree": 1, "disagree": 0}, "mean_difference": 0.39, "mean_absolute_difference_as_percent_of_the_mean_size": 16.3, "mean_absolute_difference_in_changes_between_members_as_percent_of_their_mean_size": 41.7}, "TASK against HSE06": {"on_each_member's_sign": {"agree": 2, "disagree": 0}, "on_each_pair's_order": {"agree": 1, "disagree": 0}, "mean_difference": -0.605, "mean_absolute_difference_as_percent_of_the_mean_size": 25.3, "mean_absolute_difference_in_changes_between_members_as_percent_of_their_mean_size": 38.5}, "r²SCAN against HSE06": {"on_each_member's_sign": {"agree": 2, "disagree": 0}, "on_each_pair's_order": {"agree": 1, "disagree": 0}, "mean_difference": -0.76, "mean_absolute_difference_as_percent_of_the_mean_size": 31.8, "mean_absolute_difference_in_changes_between_members_as_percent_of_their_mean_size": 12.5}}}, {"quantity": "the level −1/−2 with the passivant, in eV over the valence edge of Al₀.₂₅Ga₀.₇₅N", "methods_and_checks": ["Plane-wave PAW DFT, with waves that fade out about a cutoff of 510 eV and end at 561, the one k-point (¼, ¼, ¼) and 0.01 eV of Gaussian smearing. The meta-GGA r²SCAN and the screened hybrid HSE06 each relaxed all the atoms, at a fixed lattice. The learned potential PET-MAD proposed the forms. Each defect is in its lowest held charge, and a group such as OH is whole unless a note says otherwise. A layer's band edges are calculated apart, in the same functional on a k-mesh, and lined up by the potential at its inner atoms. They are the bulk material's, and lack a thin layer's confinement, though a monolayer's are those of the lone sheet. A crystal's have r²SCAN's shift from spin–orbit coupling, which nothing else has, and a glass's lie in the tails of its bands. Against 10 measured activation energies of H₂'s reaction with dangling bonds and of the H's loss, with zero-point terms, HSE06 was 0.35 eV off on average (16% of their size). That missed our marks, but beat predicting no change between like cases. The others' mean misses were: HISS 0.36 eV (17%), r²SCAN 0.39 eV (18%). At the Si and Ge of a channel, its barriers counted from H₂ in the gas were on average 0.33 eV too low (21%), and its energies to free an H atom 0.48 eV too high (18%). Some of the measured barriers count from H₂ dissolved in the oxide, which could move that first error by 0.1 eV (6%) either way. Those are all in Si, SiGe, SiC or SiO₂, and no other material's, passivant's or step's energy was checked. r²SCAN's anharmonic X–H stretches were on average 2.6% from 12 measured ones, some of them on free surfaces. That failed our check, as it did no better between like cases than predicting no change. Against 10 measured levels of dangling bonds at Si and SiC under SiO₂, HSE06 was 0.58 eV off on average (28% of the gap). That failed our check, as it did no better between like cases than predicting no change. On Si its +1/0 levels were on average 0.31 eV too low (28%), and its 0/−1 levels 0.13 eV too high (12%). On SiC those of a C adatom over a second-layer C, which may not be the measured centre, were 2.01 eV too high (62%). On the hollow site, which was tried afterwards, its +1/0 level was 0.43 eV too low (13%), and its 0/−1 level 0.92 eV too high (28%). Against 46 measured levels of main-group defects in bulk crystals, placed in the middle of such stacks' channels, HSE06 gave a value for 43, and was 0.13 eV off on average (7% of the gap). That missed our marks, but beat predicting no change between like cases. Against 24 measured levels of transition metals placed likewise, HSE06 was 0.18 eV off on average (13% of the gap). That passed our check. Against 9 measured levels in insulators, which are less surely assigned, HSE06 gave a value for 7, and was 0.54 eV off on average (8% of the insulator's calculated gap), mostly too low. That missed our marks, but beat predicting no change between like cases. Against 36 measured valence offsets at insulators, HSE06 was 0.73 eV off on average (36% of their size), mostly too low. That missed our marks, but beat predicting no change between like cases. HSE06's isotropic hyperfine couplings were a median of 22% from 9 measured ones. That missed our marks, but beat predicting no change between like cases. For Si₃N₄ on the polar faces of Al₀.₂₅Ga₀.₇₅N, the HSE06 barrier for holes from Al₀.₂₅Ga₀.₇₅N into amorphous Si₃N₄, at its (0001) face, is 0.83 eV (19% of the latter layer's calculated gap) under one laboratory's measurement. For Si₃N₄ on the polar faces of Al₀.₂₅Ga₀.₇₅N, the HSE06 barrier for electrons from Al₀.₂₅Ga₀.₇₅N into amorphous Si₃N₄, at its (0001) face, is 0.70 eV (94%) over one laboratory's measurement. At the nitride's K centre (a dangling bond on Si with three N behind it), HSE06 had the neutral's spin on that Si, as measured, at 6 of 6 sites, and the measured negative U at 2 of 6 sites (with no value at 1). The mean of its two levels was 1.22 eV too low (27% of the gap). This is no independent check. "], "members": [{"member": "Cl", "note": "In HSE06 these two charges are never the lowest together. The stack was built round an H atom at this site, so a larger passivant may have less room than one that was there as the insulator grew. In HSE06's charge −1 the passivant has left the defect's own atoms, and bonds to Al23. In HSE06's charge −2 the passivant has left the defect's own atoms, and bonds to Al23. With the passivant: In HSE06's charge −1 and −2 every held start rebonded, so that the defect left the site at which it was made, or spread into the glass. A level to a charge that stayed includes that rearrangement, which needn't be undone when the carrier returns. With the passivant: In HSE06's charge +2, +1 and 0 one of the stack's own H atoms has left its bond (N6–H164), which makes another defect. Its energy and levels include that reaction. ", "HSE06": 2.42, "HISS": 2.79, "TASK": 1.93, "r²SCAN": 1.95}, {"member": "F", "note": "The stack was built round an H atom at this site, so a larger passivant may have less room than one that was there as the insulator grew. In HSE06's charge −1 the passivant has left the defect's own atoms, and bonds to Ga24 and Si196. In HSE06's charge −2 the passivant has left the defect's own atoms, and bonds to Ga24 and Si196. With the passivant: In HSE06's charge −1 and −2 every held start rebonded, so that the defect left the site at which it was made, or spread into the glass. A level to a charge that stayed includes that rearrangement, which needn't be undone when the carrier returns. With the passivant: In r²SCAN charge +3 lies 2.44 eV lower, by its relaxation alone, once the defect has moved to a site nearby, which isn't counted here. With the passivant: In HSE06's charge +4 and +2 the stack's own anions have bonded to each other (N237–N263, N263–N268 and N256–N268), which takes two holes. A level that makes such a bond may be the stack's own, and the search reaches it beside only some defects. ", "HSE06": 1.98, "HISS": 2.44, "TASK": 1.51, "r²SCAN": 1.5}], "agreement": {"margin": 0.05, "HISS against HSE06": {"on_each_member's_sign": {"agree": 2, "disagree": 0}, "on_each_pair's_order": {"agree": 1, "disagree": 0}, "mean_difference": 0.415, "mean_absolute_difference_as_percent_of_the_mean_size": 18.9, "mean_absolute_difference_in_changes_between_members_as_percent_of_their_mean_size": 20.5}, "TASK against HSE06": {"on_each_member's_sign": {"agree": 2, "disagree": 0}, "on_each_pair's_order": {"agree": 1, "disagree": 0}, "mean_difference": -0.48, "mean_absolute_difference_as_percent_of_the_mean_size": 21.8, "mean_absolute_difference_in_changes_between_members_as_percent_of_their_mean_size": 4.5}, "r²SCAN against HSE06": {"on_each_member's_sign": {"agree": 2, "disagree": 0}, "on_each_pair's_order": {"agree": 1, "disagree": 0}, "mean_difference": -0.475, "mean_absolute_difference_as_percent_of_the_mean_size": 21.6, "mean_absolute_difference_in_changes_between_members_as_percent_of_their_mean_size": 2.3}}}]}